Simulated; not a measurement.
{"formula": "NaTlRuF6", "space_group": "P312", "property": "electric field gradients and quadrupole couplings", "method": {"name": "r²SCAN", "program": "dft", "known_error": "In our tests on 74 crystals, none a known magnet or with a U, 83 quadrupole couplings lay typically 10% from the measured ones, but small ones can be far off, and in four salts with nearly degenerate d orbitals Fe's Mössbauer splittings were mostly 1.6 to 3 times too large."}, "notes": ["The gradients are for atoms at rest. Vzz is the tensor's principal value of largest size. A coupling is the size of eQVzz/h, for the isotope's tabulated quadrupole moment Q (Stone, IAEA, INDC(NDS)-0833, 2021).", "Spin–orbit coupling is left out, which can move the gradients at and beside Tl. In our tests it moved some heavy elements' by next to nothing, and Bi's in Bi₂Se₃ by over half.", "We haven't compared a gradient at Tl with measurement, so the known error doesn't cover it.", "The remaining notes are on the crystal's structure and ground state.", "The magnetic orders were compared without spin–orbit coupling, which is strong on Ru, and can change which is lowest.", "r²SCAN can choose the wrong magnetic order, or give one to a crystal that really has none."], "caution": "The crystal's structure or ground state is in some doubt; see the notes after the results.", "values": {"sites": {"Na": {"Vzz_1e21_V_per_m2": 0.63, "asymmetry": 0.07, "Vzz_axis": "at 66° to its shortest bond (to F)", "isotope": "23Na", "quadrupole_coupling_size_MHz": 1.59, "highest_NQR_line_MHz": 0.797}, "Tl": {"Vzz_1e21_V_per_m2": -5.18, "asymmetry": 0.0}, "Ru": {"Vzz_1e21_V_per_m2": 25.1, "asymmetry": 0.08, "isotope": "101Ru", "quadrupole_coupling_size_MHz": 279, "highest_NQR_line_MHz": 83.7}, "F": {"Vzz_1e21_V_per_m2": 13.7, "asymmetry": 0.33}}}, "structure": {"cell": {"a": 5.679, "c": 5.793}, "sites": [["Na", "1a", 0, 0, 0], ["Tl", "1d", "1/3", "2/3", 0.5], ["Ru", "1e", "2/3", "1/3", 0], ["F", "6l", 0.3818, 0.0603, 0.81]], "relaxed_in": "r²SCAN", "starting_structure": "a calculated one from the Alexandria database"}, "ground_state": {"method": "r²SCAN", "program": "dft", "energy_above_hull_meV_per_atom": 28, "magnetic_order": "ferromagnetic", "kind_of_order_is_decided_in_this_method": false}, "notes_on_the_results": {"notes": ["The gradients are those of the magnetic state, whose order, uneven filling of the orbitals or slight distortion can give a site a gradient or an asymmetry that the structure's symmetry forbids. Where it makes a site's atoms differ, the largest is given. Vzz runs from +12.8 to +13.7 at F. An NQR line leaves out the hyperfine field of that order, which would split it.", "The remaining notes are on the crystal's structure and ground state.", "The magnetic order is undecided, since the lowest states are too close to rank with confidence.", "A distortion to a lower symmetry strains the crystal by up to 0.6% and shifts atoms by up to 0.04 Å, which is averaged out in the structure that is given.", "Without a U, the gap in r²SCAN of a compound with moments on an open d shell can be several times too narrow."]}, "run_times": {"this_property": ["r²SCAN single point with electric field gradients (9 atoms, 240 k-points, spin-polarised): 24 s on 16 vCPUs (Intel Xeon)."]}}